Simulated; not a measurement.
{"title": "Cl* + H* → HCl(g), at neighbouring atoms of two dimers in one row (Ge–Cl and Ge–H) on Ge(001)-2×1, strained by −3.0% in its plane", "sort": "recombinative desorption", "process": "epitaxy on Ge from the vapour, or its doping, pretreatment or contamination", "equation": "Cl* + H* → HCl(g)", "surface": "Ge(001)-2×1, strained by −3.0% in its plane: rows of dimers, eight to a cell. It is clean but for the reacting site. The site is neighbouring atoms of two dimers in one row (Ge and Ge), of which the first bears Cl and the second H. In the equation, * marks a group on the surface.", "series": [{"series": "recombinative desorption, as the strain changes (reaction: Cl* + H* → HCl(g); crystal: Ge; face: (001)-2×1; cover of the other sites: none; at neighbouring atoms of two dimers in one row (Ge–Cl and Ge–H))", "what_changes": "the strain", "here": "strained by −3.0% in its plane"}, {"series": "recombinative desorption, as the crystal changes (reaction: Cl* + H* → HCl(g); face: (001)-2×1; cover of the other sites: none; site: neighbouring atoms of two dimers in one row; strain: strained by −3.0% in its plane)", "what_changes": "the crystal", "here": "Ge, at neighbouring atoms of two dimers in one row (Ge–Cl and Ge–H)"}, {"series": "recombinative desorption, as the reaction changes (crystal: Ge; face: (001)-2×1; cover of the other sites: none; site: neighbouring atoms of two dimers in one row; strain: strained by −3.0% in its plane)", "what_changes": "the reaction", "here": "Cl* + H* → HCl(g), at neighbouring atoms of two dimers in one row (Ge–Cl and Ge–H)"}, {"series": "recombinative desorption, as the site changes (reaction: Cl* + H* → HCl(g); crystal: Ge; face: (001)-2×1; cover of the other sites: none; strain: strained by −3.0% in its plane)", "what_changes": "the site", "here": "at neighbouring atoms of two dimers in one row (Ge–Cl and Ge–H)"}, {"series": "recombinative desorption, as the cover of the other sites changes (reaction: Cl* + H* → HCl(g); crystal: Ge; face: (001)-2×1; strain: strained by −3.0% in its plane; at neighbouring atoms of two dimers in one row (Ge–Cl and Ge–H))", "what_changes": "the cover of the other sites", "here": "none"}], "method": {"slab": "The slab has 7 atomic layers, and was built, before its strain, at the bulk's r²SCAN+rVV10 lattice constants. Its lowest two layers are held, as is the underside's ending of H. The top's reconstruction and cover were chosen, and weren't tested against others. For this record DFT relaxed all but the 64 held atoms of the slab's 146 (Ge₁₁₂H₃₃Cl), in a periodic cell of 15.52 by 15.52 Å at 90° (2.41 nm²) that is 25 Å high.", "dft": "Plane-wave PAW DFT in our DFT code, with a cutoff of 510 eV (around which the plane waves fade out), the single k-point (0.25, 0.25), Gaussian smearing of 0.02 eV and a dipole correction. Each gas is one molecule in a box, at the same cutoff. Structures were converged on r²SCAN+rVV10's own forces, to 0.03 eV/Å unless a doubt says otherwise, by our optimiser, in which a learned potential only chooses the next point. Each energy is then a single point with a search for lower electronic states, magnetic ones included. The values in HSE06-D3(BJ), rev-vdW-DF2 and RPBE are such single points on r²SCAN+rVV10's structures, and not those methods' own minima or saddles. RPBE has no dispersion term, so can put a state that dispersion binds, as it does a large adsorbed molecule, far too high.", "search": "Paths were searched with the potential PET-MAD (PET-MAD-S 1.6, learned from r²SCAN without spin), with D3(BJ) added. From 1 choice of reacting atoms it relaxed 95 poses with the bonds half made, tried to climb from 1 of them to saddles, and drove the bonds from 10 other starts, and found 11 paths, repeats included. One of the lowest paths was then tried in DFT. Each saddle has a negative curvature in DFT, and was followed down on both sides. A lower path, or another reaction altogether, may exist.", "zero_point_terms": "They are harmonic, from the vibrations of 9 atoms at and around the reacting bonds, with all the others held. Each is for r²SCAN+rVV10's own states, and needn't suit a method whose value is between others.", "warnings": "The optimiser's points go through the program's interface for dynamics, which can warn of a trajectory's energy whenever the search jumps to an unrelated structure. A real change of electronic state at a given structure shows against its single point, and is then listed as a doubt."}, "known_errors": ["This sort of step missed our check against measurements. Against 6 measured barriers to the desorption of H₂ from Si, Ge and diamond, and of HCl and HBr from Ge, with zero-point terms added and the lowest of our mechanisms for each, r²SCAN+rVV10 was off by 0.33 eV on average (15% of their mean size), and too high in 4. On the same structures the error was 0.34 eV (15%) in HSE06-D3(BJ), 0.43 eV (19%) in rev-vdW-DF2, 0.49 eV (21%) in RPBE. Of 8 differences over 0.3 eV between those cases, r²SCAN+rVV10 had the right sign in 8, and was off by 0.63 eV (39%) on average. Most of the references rest on desorption peaks with an assumed prefactor, and are uncertain by about 15%. The largest misses, on diamond, are each for one mechanism. ", "In 94 random steps of this kind, a second search with two to four times the tries found a path more than 0.1 eV lower, or one with no barrier, in 6, where barriers averaged 1.0 eV. Six slower ones hadn't ended, and neither search can find a mechanism that wasn't among its routes.", "On our structures, mostly of non-metals, VASP's single points repeated 133 of r²SCAN+rVV10's barriers to 0.008 eV on average (1% of their mean size), and 159 reaction energies to 0.012 eV (1%). A finer k-mesh moved such values by under 0.01 eV on average (under 1%), and by 0.17 eV at most.", "Energies are electronic ones, extrapolated to no smearing, with no zero-point, thermal or entropy terms and no spin–orbit coupling. They hold for this slab and coverage, and the slab's size wasn't varied for this case."], "doubts": ["Some of these results are doubtful; see the notes after them."], "reacting_bonds": {"site_and_mechanism": "the two groups join and leave", "bonds_to_form": ["Cl146–H145"], "bonds_to_break": ["Ge15–H145"], "bonds_free_to_break_or_stay": ["Ge11–Cl146"]}, "outcome": "One saddle was found on the path. The path's largest rise is from the surface before the step to the products apart.", "values": [{"quantity": "barrier", "definition": "The energy of the saddle less that of the surface before the step.", "eV": {"r²SCAN+rVV10": 1.29, "HSE06-D3(BJ)": 1.27, "rev-vdW-DF2": 1.07, "RPBE": 1.09}, "agreement": "The slab's 3 methods with dispersion span 0.22 eV, or 17% of r²SCAN+rVV10's value.", "zero_point_term_to_add_eV": {"r²SCAN+rVV10": -0.06}}, {"quantity": "reverse barrier", "definition": "The energy of the saddle less that of the path's end.", "eV": {"r²SCAN+rVV10": 0.0, "HSE06-D3(BJ)": 0.02, "rev-vdW-DF2": 0.01, "RPBE": 0.02}, "agreement": "The slab's 3 methods with dispersion span 0.02 eV.", "zero_point_term_to_add_eV": {"r²SCAN+rVV10": -0.02}}, {"quantity": "largest rise", "definition": "Each method's own largest rise from one state to a later one, between the reactants and the products, among the states that it calculated. In r²SCAN+rVV10 it's from the surface before the step to the products apart.", "eV": {"r²SCAN+rVV10": 1.72, "HSE06-D3(BJ)": 1.67, "rev-vdW-DF2": 1.39, "RPBE": 1.09}, "agreement": "The slab's 3 methods with dispersion span 0.33 eV, or 19% of r²SCAN+rVV10's value.", "zero_point_term_to_add_eV": {"r²SCAN+rVV10": -0.05}}, {"quantity": "reaction energy", "definition": "The energy of the products apart less that of the surface before the step. It's negative where the step releases energy. The surface after is the lowest of 3 relaxed forms.", "eV": {"r²SCAN+rVV10": 1.72, "HSE06-D3(BJ)": 1.67, "rev-vdW-DF2": 1.39, "RPBE": 1.05}, "agreement": "The slab's 3 methods with dispersion agree on the sign, and span 0.33 eV, or 19% of r²SCAN+rVV10's value. RPBE, without dispersion, has the same sign as r²SCAN+rVV10.", "zero_point_term_to_add_eV": {"r²SCAN+rVV10": -0.05}}, {"quantity": "reaction energy before anything leaves", "definition": "The energy of the path's end less that of the surface before the step.", "eV": {"r²SCAN+rVV10": 1.29, "HSE06-D3(BJ)": 1.25, "rev-vdW-DF2": 1.06, "RPBE": 1.07}, "agreement": "The slab's 3 methods with dispersion agree on the sign, and span 0.23 eV, or 18% of r²SCAN+rVV10's value. RPBE, without dispersion, has the same sign as r²SCAN+rVV10.", "zero_point_term_to_add_eV": {"r²SCAN+rVV10": -0.04}}, {"quantity": "desorption energy of what leaves", "definition": "The energy of the products apart less that of the path's end. It includes the surface's relaxation afterwards, and no barrier to it was searched for.", "eV": {"r²SCAN+rVV10": 0.43, "HSE06-D3(BJ)": 0.42, "rev-vdW-DF2": 0.34, "RPBE": -0.02}, "agreement": "The slab's 3 methods with dispersion agree on the sign, and span 0.09 eV, or 21% of r²SCAN+rVV10's value.", "zero_point_term_to_add_eV": {"r²SCAN+rVV10": -0.02}}], "rate_constants": {"about": "log₁₀ of rates in s⁻¹ over one saddle at one site, by harmonic transition-state theory. Each takes its method's energies, and r²SCAN+rVV10's quantum vibrations of the atoms that the zero-point terms cover, with those under 50 cm⁻¹ raised to that. The spread is that of the methods with dispersion. It isn't the whole error, since tunnelling, other paths, anharmonic motion and the other atoms' entropy are left out. None is given where a barrier is too low for the theory, or from a molecule that the method binds by under 3kT. They haven't been checked against measurements, and aren't rates of growth or etching.", "tables": [{"of": "From the surface before the step over the saddle. The products lie above this saddle, so the whole step can be far slower.", "rates": [{"celsius": 300, "log10_per_second": {"r²SCAN+rVV10": 1.8, "HSE06-D3(BJ)": 2.0, "rev-vdW-DF2": 3.8, "RPBE": 3.6}, "spread_in_decades": 2.0}, {"celsius": 400, "log10_per_second": {"r²SCAN+rVV10": 3.4, "HSE06-D3(BJ)": 3.6, "rev-vdW-DF2": 5.1, "RPBE": 5.0}, "spread_in_decades": 1.7}, {"celsius": 500, "log10_per_second": {"r²SCAN+rVV10": 4.7, "HSE06-D3(BJ)": 4.8, "rev-vdW-DF2": 6.1, "RPBE": 6.0}, "spread_in_decades": 1.4}]}]}, "states": {"about": "All of these are r²SCAN+rVV10's, unless a key names another method. An atom's number is its place in the cell, and a bonded neighbour is any atom within about 1.3 times the sum of the covalent radii, which at a saddle can be a mere contact. Energies count from the surface before the step, with any arriving gas far away. An imaginary wavenumber is from DFT's curvature along a direction that the optimiser's model gave, so its size is a lower limit. Stiff vibrations are the harmonic ones above 1300 cm⁻¹, of the atoms around the reacting bonds alone. Bader's charges are left out where their basins were doubtful, and on a slab with covalent bonds between like atoms, where their signs can mislead. Löwdin's are on another scale, and are too positive by the electrons that their orbitals miss, as their mean shows. A slab's gap and edges are those of the whole thin slab at its k-points, surface states and underside included, so they aren't the material's own. Those points omit Γ, so they can overstate even the slab's gap, and serve only to compare states. Where a molecule has no bound empty level, its LUMO is a state of its box. The dipole is the whole cell's, and is positive where its positive end is on top.", "in_order": [{"state": "the surface before the step", "is": "a minimum", "energy_eV": 0.0, "lengths_Å": {"Cl146–H145": 3.96, "Ge15–H145": 1.53, "Ge11–Cl146": 2.21}, "stiff_vibrations_per_cm": [2082], "bonded_neighbours_Å": {"Ge11": "Cl146 2.21, Ge27 2.43, Ge23 2.44, Ge12 2.57", "Ge15": "H145 1.53, Ge31 2.42, Ge27 2.42, Ge16 2.48", "H145": "Ge15 1.53", "Cl146": "Ge11 2.21"}, "loewdin_charges_e": {"Ge11": 0.29, "Ge15": 0.11, "H145": 0.0, "Cl146": -0.29, "mean of all atoms": 0.03}, "gap_eV": {"r²SCAN+rVV10": 0.72, "HSE06-D3(BJ)": 1.08}, "band_edges_from_the_vacuum_eV": {"r²SCAN+rVV10": {"highest_filled": -5.17, "lowest_empty": -4.45}, "HSE06-D3(BJ)": {"highest_filled": -5.29, "lowest_empty": -4.21}}, "dipole_e_Å": -0.29}, {"state": "the path's start", "is": "a minimum", "energy_eV": 0.0, "lengths_Å": {"Cl146–H145": 3.95, "Ge15–H145": 1.53, "Ge11–Cl146": 2.21}}, {"state": "the saddle", "is": "a saddle", "energy_eV": 1.29, "lengths_Å": {"Cl146–H145": 1.43, "Ge15–H145": 2.05, "Ge11–Cl146": 2.6}, "angles_deg": {"Ge15–H145–Cl146": 160, "Ge11–Cl146–H145": 88}, "imaginary_wavenumber_per_cm": 63, "bonded_neighbours_Å": {"Ge11": "Ge27 2.43, Ge23 2.45, Ge12 2.55, Cl146 2.60", "Ge15": "Ge27 2.48, Ge31 2.48, Ge16 2.49", "H145": "Cl146 1.43", "Cl146": "H145 1.43, Ge11 2.60"}, "loewdin_charges_e": {"Ge11": 0.22, "Ge15": -0.14, "H145": 0.18, "Cl146": -0.1, "mean of all atoms": 0.03}, "gap_eV": {"r²SCAN+rVV10": 0.8, "HSE06-D3(BJ)": 1.18}, "dipole_e_Å": -0.09}, {"state": "the path's end", "is": "a minimum", "energy_eV": 1.29, "lengths_Å": {"Cl146–H145": 1.38, "Ge15–H145": 2.16, "Ge11–Cl146": 2.66}, "stiff_vibrations_per_cm": [1621], "bonded_neighbours_Å": {"Ge11": "Ge27 2.43, Ge23 2.44, Ge12 2.55, Cl146 2.66", "Ge15": "Ge27 2.48, Ge31 2.48, Ge16 2.50", "H145": "Cl146 1.38", "Cl146": "H145 1.38, Ge11 2.66"}, "loewdin_charges_e": {"Ge11": 0.22, "Ge15": -0.15, "H145": 0.2, "Cl146": -0.09, "mean of all atoms": 0.03}, "gap_eV": {"r²SCAN+rVV10": 0.8, "HSE06-D3(BJ)": 1.18}, "dipole_e_Å": -0.07}, {"state": "the surface after the step", "is": "a minimum", "bonded_neighbours_Å": {"Ge11": "Ge23 2.41, Ge27 2.41, Ge12 2.52", "Ge15": "Ge31 2.50, Ge27 2.50, Ge16 2.52"}, "loewdin_charges_e": {"Ge11": 0.21, "Ge15": -0.09, "mean of all atoms": 0.03}, "gap_eV": {"r²SCAN+rVV10": 0.78, "HSE06-D3(BJ)": 1.16}, "band_edges_from_the_vacuum_eV": {"r²SCAN+rVV10": {"highest_filled": -5.02, "lowest_empty": -4.24}, "HSE06-D3(BJ)": {"highest_filled": -5.12, "lowest_empty": -3.97}}, "dipole_e_Å": -0.09}, {"state": "the leaving gas", "is": "a molecule of HCl", "lengths_Å": {"Cl146–H145": 1.28}, "stiff_vibrations_per_cm": [2974], "bonded_neighbours_Å": {"H145": "Cl146 1.28", "Cl146": "H145 1.28"}, "loewdin_charges_e": {"H145": 0.28, "Cl146": -0.19, "mean of all atoms": 0.05}, "homo_lumo_gap_eV": {"r²SCAN+rVV10": 7.77, "HSE06-D3(BJ)": 8.29}}]}, "structures": {"about": "Positions in Å of the reacting groups and the atoms that hold them, with the vacuum along +z. The slab is periodic in its plane, so two bonded atoms may be printed a cell apart. The minima and saddles are r²SCAN+rVV10's.", "the path's start": "Ge11 8.57 7.73 15.53; Ge12 11.09 7.75 16.03; Ge15 8.44 11.63 15.50; Ge16 10.88 11.62 15.09; Ge23 7.85 5.74 14.31; Ge27 7.82 9.65 14.25; Ge31 7.80 13.59 14.23; H145 8.06 11.67 16.98; Cl146 7.49 7.79 17.45", "the saddle": "Ge11 8.67 7.82 15.27; Ge12 11.12 7.78 16.00; Ge15 8.33 11.55 15.83; Ge16 10.71 11.62 15.10; Ge23 7.82 5.71 14.36; Ge27 7.89 9.81 14.12; Ge31 7.79 13.45 14.34; H145 7.81 9.98 17.05; Cl146 7.58 8.64 17.49", "the path's end": "Ge11 8.68 7.80 15.25; Ge12 11.11 7.77 16.00; Ge15 8.32 11.56 15.85; Ge16 10.70 11.61 15.10; Ge23 7.81 5.70 14.35; Ge27 7.88 9.81 14.14; Ge31 7.80 13.45 14.33; H145 7.77 9.89 17.11; Cl146 7.56 8.59 17.53"}, "notes_on_the_results": {"doubts": ["A further relaxation, which began with an unpaired electron on each lone dangling bond, lowered the surface before the step by 0.34 eV in r²SCAN+rVV10, and the values use that form. The way to it wasn't calculated, and any other state with two such bonds may be too high by about as much."]}, "run_times": ["relaxations with the learned potential PET-MAD and D3(BJ) (146 atoms): 53 s on 8 vCPUs (AMD EPYC).", "r²SCAN+rVV10 relaxation in our DFT code, with the learned potential PET-MAD choosing the steps, 8 runs (144 to 148 atoms): 86 to 893 s each on 16 vCPUs (AMD EPYC, Intel Xeon, Intel Xeon 6975P-C).", "r²SCAN+rVV10 single point in our DFT code, with a search for lower electronic states, 10 runs (144 to 146 atoms): 186 to 1,121 s each on 16 vCPUs (AMD EPYC, Intel Xeon).", "search for the step's paths with the learned potential PET-MAD and D3(BJ) (146 atoms): 495 s on 16 vCPUs (Intel Xeon).", "r²SCAN+rVV10 search for saddles and their ends in our DFT code, with the learned potential PET-MAD choosing the steps (146 atoms): 1,174 s on 16 vCPUs (Intel Xeon).", "r²SCAN+rVV10 relaxation of a molecule in our DFT code, with the learned potential PET-MAD choosing the steps (2 atoms): 25 s on 8 vCPUs (Intel Xeon).", "r²SCAN+rVV10 single point of a molecule in our DFT code, with a search for lower electronic states (2 atoms): 34 s on 8 vCPUs (Intel Xeon).", "rev-vdW-DF2 single point of a molecule in our DFT code, with a search for lower electronic states (2 atoms): 26 s on 8 vCPUs (Intel Xeon).", "RPBE single point of a molecule in our DFT code, with a search for lower electronic states (2 atoms): 14 s on 8 vCPUs (Intel Xeon).", "HSE06-D3(BJ) single point of a molecule in our DFT code, with a search for lower electronic states (2 atoms): 25 s on 8 vCPUs (Intel Xeon).", "rev-vdW-DF2 single point in our DFT code, with a search for lower electronic states (146 atoms): 320 s on 16 vCPUs (Intel Xeon).", "RPBE single point in our DFT code, with a search for lower electronic states (146 atoms): 177 s on 16 vCPUs (Intel Xeon).", "a run of our DFT code that needed more memory, 2 runs (144 to 146 atoms): 422 to 732 s each on 16 vCPUs (AMD EPYC, Intel Xeon).", "HSE06-D3(BJ) single point in our DFT code, with a search for lower electronic states (146 atoms): 947 s on 32 vCPUs (Intel Xeon).", "rev-vdW-DF2 single points on 3 structures in our DFT code, with a search for lower electronic states (146 atoms): 1,647 s on 16 vCPUs (Intel Xeon).", "RPBE single points on 3 structures in our DFT code, with a search for lower electronic states (146 atoms): 466 s on 16 vCPUs (AMD EPYC).", "HSE06-D3(BJ) single points on 3 structures in our DFT code, with a search for lower electronic states (146 atoms): 8,964 s on 32 vCPUs (Intel Xeon).", "r²SCAN+rVV10 force constants by finite differences in our DFT code, 4 runs (144 to 146 atoms): 2,028 to 2,690 s each on 16 vCPUs (Intel Xeon).", "r²SCAN+rVV10 force constants by finite differences in our DFT code (2 atoms): 57 s on 8 vCPUs (Intel Xeon)."]}